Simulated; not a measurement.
{"conductor": "W (bcc)", "boundary": "Σ7 (321)[-111] symmetric tilt boundary", "disorientation_deg": 38.2, "guest": "P", "series": ["The resistance that guests add to the Σ7 (321)[-111] symmetric tilt boundary of W (bcc)", "The resistance that P adds to conductors' grain boundaries"], "method": "Landauer transmission at zero bias between two semi-infinite perfect crystals, from plane-wave PAW DFT in our DFT code, in r²SCAN, PBEsol, LAK (the meta-GGA of Lebeda, Aschebrock and Kümmel) and PBEsol+SOC (with spin–orbit coupling), all on one structure. The junction's potential comes from a slab of 60 atoms, with about 15 Å or more of each crystal, k-points that span 38 Å or more, a Gaussian smearing of 0.1 eV and no search for lower electronic states. Each crystal's potential comes from a bulk run of its own. The plane waves fade out smoothly around 330 eV in r²SCAN, 330 eV in PBEsol, 570 eV in LAK and 330 eV in PBEsol+SOC. The conductance per area, G, is averaged over the electrons' energies at 300 K, with the atoms at rest, and is summed over 1,872 inequivalent k-points in r²SCAN, which the program refined. With G₁ and G₂ the perfect crystals' ballistic conductances, the specific resistance is 1/G − (1/G₁ + 1/G₂)/2, a formula that takes the arriving electrons' directions to be randomised. 1 fΩ m² is 10⁻¹⁵ Ω m². Those sizes and methods are of the cell with 5.32 guests per nm². The clean boundary has the same cutoffs, in its own repeat.", "structure_found_by": "The clean boundary is flat, ordered and at 0 K. 3,081 trials on interatomic potentials, ranked by the learned potential PET-MAD, proposed its forms. r²SCAN relaxed the best in a periodic bicrystal, whose boundaries are about 13 Å apart, and this is the lowest that ended soundly, or the simplest that ties with it. It was then set between two perfect crystals at r²SCAN's lattice, which were held at the offset of that bicrystal's grains, and r²SCAN relaxed the 20 Å between them again, in a slab with about 7 Å or more of each. At 1.06 guests per nm², a learned potential proposed the guest's sites, r²SCAN relaxed 6 of them, and the lowest sound one was taken. Each denser cell starts from that site in a smaller repeat, with no new search, so it needn't be the lowest form at its coverage, and whether it would form wasn't calculated. Every cell was relaxed as a bicrystal with guests at one of its two boundaries, whose grains could part and slide, and then between perfect crystals as the clean one was. The guests are an ordered array, and not a random one. The dilute guest had no moment over 0.1 μB, so no cell has spin.", "tests": "On 15 ordered grain boundaries in 11 conductors, 25 Å of each crystal in the slab changed the resistance by at most 0.5%. Relaxing a region about 10 Å thicker around each of those boundaries changed its resistance by at most 2%. As a second code, SIESTA with TBtrans repeated 200 of our smaller ordered boundaries in PBEsol, on the same structures and by the same formula. Of those, 95 had a guest, and 183 were drawn at random. It gave no result on 2 more. Our DFT code's whole resistance differed from SIESTA's by a median 1.3%, and by at most 20%. In seven null tests, in which the guest was the host's own atom in a shaken supercell, the resistance came within 1.5% of the clean boundary's, and our margin for a real change is twice that. Without the refined run, what the guests add in the main method moved by a median 0.2% of the clean boundary's resistance, and by at most 3%, in 51 cells of 19 cases. A null test at copper's coherent twin was then 3.6% off, so without that run the margin is 7% at a boundary that reflects under a tenth.", "lab_check": "We found no usable measurement of what a known amount of an impurity adds to a boundary's resistance. On elemental metals' clean boundaries this method missed its lab check, as in earlier studies, since real polycrystals resisted up to several times as much.", "the_dilute_site": {"about": "In r²SCAN, PBEsol and RPBE, on r²SCAN's structures, scaled to each method's lattice, at a fixed length and at 0 K. A negative energy favours the boundary over the guest's lowest site in the bulk. In 20 tests, twice the area moved such an energy by about 0.04 eV on average (3 to 6% of the mean size), and by 0.2 eV at most. The lab check above isn't of these energies.", "sort": "an added atom", "distance_from_the_boundary's_plane_A": 0.5, "segregation_energy_eV": {"r²SCAN": -2.62, "PBEsol": -2.24, "RPBE": -2.33}}, "by_coverage": [{"guests_per_nm2": 1.06, "guests'_spacing_along_their_rows_and_between_those_A": [9.4, 10.1], "doubts": ["Some of these results are doubtful; see the notes after them."], "results": {"r²SCAN": {"specific_resistance_fOhm_m2": 1.29, "conductance_per_fOhm_m2": 0.4014, "perfect_crystal's_ballistic_conductance_per_fOhm_m2": 0.832, "percent_of_channels_reflected": 51.7, "program's_estimate_of_the_k_sum's_error_in_the_conductance_percent": 0.7}, "PBEsol": {"specific_resistance_fOhm_m2": 1.19, "conductance_per_fOhm_m2": 0.4377, "perfect_crystal's_ballistic_conductance_per_fOhm_m2": 0.914, "percent_of_channels_reflected": 52.1, "program's_estimate_of_the_k_sum's_error_in_the_conductance_percent": 0.8}, "LAK": {"specific_resistance_fOhm_m2": 1.52, "conductance_per_fOhm_m2": 0.3452, "perfect_crystal's_ballistic_conductance_per_fOhm_m2": 0.726, "percent_of_channels_reflected": 52.4, "program's_estimate_of_the_k_sum's_error_in_the_conductance_percent": 0.7}, "PBEsol+SOC": {"specific_resistance_fOhm_m2": 1.4, "conductance_per_fOhm_m2": 0.3722, "perfect_crystal's_ballistic_conductance_per_fOhm_m2": 0.777, "percent_of_channels_reflected": 52.1, "program's_estimate_of_the_k_sum's_error_in_the_conductance_percent": 0.8}}, "clean_boundary's_specific_resistance_fOhm_m2": {"r²SCAN": 1.17, "PBEsol": 1.1, "LAK": 1.37, "PBEsol+SOC": 1.28}, "added_resistance_fOhm_m2": {"r²SCAN": 0.12, "PBEsol": 0.09, "LAK": 0.15, "PBEsol+SOC": 0.12}, "added_as_percent_of_the_clean": {"r²SCAN": 10, "PBEsol": 8, "LAK": 11, "PBEsol+SOC": 9}, "agreement": "All 4 methods with a value have it raise the resistance, by 8% to 11%.", "in_r²SCAN": {"guest's_neighbours_within_1.25_times_its_shortest_bonds_A": {"W": [2.3, 2.37, 2.41, 2.45, 2.53, 2.63, 2.65, 2.85]}, "widening_over_the_clean_boundary_A": 0.12, "grains'_slide_from_the_start_A": 0.12, "largest_change_in_a_distance_under_3.5_A_from_the_start_A": 0.04, "guest's_Bader_charge_e": -1.23}, "notes_on_the_results": {"doubts": ["In r²SCAN and PBEsol and LAK and PBEsol+SOC this cell or the clean one lacks the second, refined self-consistent run, so their difference is less sure.", "In the transmission's longer slab r²SCAN leaves a force of 0.11 eV/Å on a relaxed atom."]}}, {"guests_per_nm2": 2.66, "guests'_spacing_along_their_rows_and_between_those_A": [5.5, 6.8], "doubts": ["Some of these results are doubtful; see the notes after them."], "results": {"r²SCAN": {"specific_resistance_fOhm_m2": 1.76, "conductance_per_fOhm_m2": 0.3375, "perfect_crystal's_ballistic_conductance_per_fOhm_m2": 0.829, "percent_of_channels_reflected": 59.3, "program's_estimate_of_the_k_sum's_error_in_the_conductance_percent": 0.8}, "PBEsol": {"specific_resistance_fOhm_m2": 1.56, "conductance_per_fOhm_m2": 0.3769, "perfect_crystal's_ballistic_conductance_per_fOhm_m2": 0.913, "percent_of_channels_reflected": 58.7, "program's_estimate_of_the_k_sum's_error_in_the_conductance_percent": 0.8}, "LAK": {"specific_resistance_fOhm_m2": 2.19, "conductance_per_fOhm_m2": 0.2803, "perfect_crystal's_ballistic_conductance_per_fOhm_m2": 0.725, "percent_of_channels_reflected": 61.3, "program's_estimate_of_the_k_sum's_error_in_the_conductance_percent": 0.8}, "PBEsol+SOC": {"specific_resistance_fOhm_m2": 1.81, "conductance_per_fOhm_m2": 0.3228, "perfect_crystal's_ballistic_conductance_per_fOhm_m2": 0.776, "percent_of_channels_reflected": 58.4, "program's_estimate_of_the_k_sum's_error_in_the_conductance_percent": 0.8}}, "clean_boundary's_specific_resistance_fOhm_m2": {"r²SCAN": 1.17, "PBEsol": 1.1, "LAK": 1.37, "PBEsol+SOC": 1.28}, "added_resistance_fOhm_m2": {"r²SCAN": 0.58, "PBEsol": 0.46, "LAK": 0.81, "PBEsol+SOC": 0.53}, "added_as_percent_of_the_clean": {"r²SCAN": 50, "PBEsol": 41, "LAK": 59, "PBEsol+SOC": 41}, "agreement": "All 4 methods with a value have it raise the resistance, by 41% to 59%.", "in_r²SCAN": {"guest's_neighbours_within_1.25_times_its_shortest_bonds_A": {"W": [2.33, 2.42, 2.43, 2.46, 2.52, 2.65, 2.67, 2.84]}, "widening_over_the_clean_boundary_A": 0.29, "grains'_slide_from_the_start_A": 0.32, "largest_change_in_a_distance_under_3.5_A_from_the_start_A": 0.31, "guest's_Bader_charge_e": -1.23}, "notes_on_the_results": {"doubts": ["In r²SCAN and PBEsol and LAK and PBEsol+SOC this cell or the clean one lacks the second, refined self-consistent run, so their difference is less sure.", "In the transmission's longer slab r²SCAN leaves a force of 0.10 eV/Å on a relaxed atom."]}}, {"guests_per_nm2": 5.32, "guests'_spacing_along_their_rows_and_between_those_A": [2.7, 6.8], "doubts": ["Some of these results are doubtful; see the notes after them."], "results": {"r²SCAN": {"specific_resistance_fOhm_m2": 1.89, "conductance_per_fOhm_m2": 0.3234, "perfect_crystal's_ballistic_conductance_per_fOhm_m2": 0.831, "percent_of_channels_reflected": 61.1, "program's_estimate_of_the_k_sum's_error_in_the_conductance_percent": 0.8}, "PBEsol": {"specific_resistance_fOhm_m2": 1.72, "conductance_per_fOhm_m2": 0.3559, "perfect_crystal's_ballistic_conductance_per_fOhm_m2": 0.914, "percent_of_channels_reflected": 61.1, "program's_estimate_of_the_k_sum's_error_in_the_conductance_percent": 0.8}, "LAK": {"specific_resistance_fOhm_m2": 2.18, "conductance_per_fOhm_m2": 0.2808, "perfect_crystal's_ballistic_conductance_per_fOhm_m2": 0.725, "percent_of_channels_reflected": 61.3, "program's_estimate_of_the_k_sum's_error_in_the_conductance_percent": 0.8}, "PBEsol+SOC": {"specific_resistance_fOhm_m2": 2.03, "conductance_per_fOhm_m2": 0.3017, "perfect_crystal's_ballistic_conductance_per_fOhm_m2": 0.776, "percent_of_channels_reflected": 61.1, "program's_estimate_of_the_k_sum's_error_in_the_conductance_percent": 0.8}}, "clean_boundary's_specific_resistance_fOhm_m2": {"r²SCAN": 1.17, "PBEsol": 1.1, "LAK": 1.37, "PBEsol+SOC": 1.28}, "added_resistance_fOhm_m2": {"r²SCAN": 0.71, "PBEsol": 0.61, "LAK": 0.81, "PBEsol+SOC": 0.74}, "added_as_percent_of_the_clean": {"r²SCAN": 61, "PBEsol": 56, "LAK": 59, "PBEsol+SOC": 58}, "agreement": "All 4 methods with a value have it raise the resistance, by 56% to 61%.", "in_r²SCAN": {"guest's_neighbours_within_1.25_times_its_shortest_bonds_A": {"W": [2.4, 2.41, 2.45, 2.49, 2.49, 2.5], "P": [2.74, 2.74]}, "widening_over_the_clean_boundary_A": 0.47, "grains'_slide_from_the_start_A": 0.25, "largest_change_in_a_distance_under_3.5_A_from_the_start_A": 0.37, "guest's_Bader_charge_e": -1.01}, "notes_on_the_results": {"doubts": ["In r²SCAN and PBEsol and LAK and PBEsol+SOC this cell or the clean one lacks the second, refined self-consistent run, so their difference is less sure.", "In the transmission's longer slab r²SCAN leaves a force of 0.11 eV/Å on a relaxed atom."]}}], "the_boundary": {"about": "In r²SCAN, for the clean boundary in the periodic bicrystal. A bond joins atoms within 3.83 Å. An atom is disturbed if its neighbours lie, as a root mean square, over a tenth of the shortest bond from their places in either grain.", "lattice_constants_A": [3.169, 3.169, 3.169], "energy_J_m2": 2.531, "excess_volume_A3_per_A2": 0.29, "repeat's_area_A2": 18.8, "the_boundary's_plane_is": "no mirror or glide plane", "disturbed_atoms_per_nm2": 31.9, "net_bonds_missing_per_nm2": 5.3, "shortest_distances_A": {"bicrystal": {"W–W": 2.55}, "bulk": {"W–W": 2.74}}}, "structure_at_5.32_guests_per_nm2": {"guest's_place_among_the_atoms_between_counted_from_0": 11, "repeat_in_the_plane_A": [[2.7444, 0.0, 0.0], [-0.9148, 6.8458, 0.0]], "lower_crystal": {"fills_the_heights_below_A": 3.386, "vectors_A": [[2.7444, 0.0, 0.0], [-0.9148, 6.8458, 0.0], [-0.9148, 2.4449, 0.8469]], "atoms_A": [["W", 1.33, 4.66, 6.35]]}, "atoms_between_A": [["W", 0.417, 4.169, 3.81], ["W", -0.504, 6.613, 4.654], ["W", 2.242, 2.208, 5.498], ["W", 1.328, 4.657, 6.348], ["W", 1.331, 0.263, 7.209], ["W", 0.431, 2.699, 8.042], ["W", -0.507, 5.156, 8.871], ["W", 2.248, 0.747, 9.779], ["W", 1.34, 3.155, 10.521], ["W", 0.356, 5.657, 11.373], ["W", 0.432, 1.185, 12.5], ["P", 0.613, 3.655, 12.767], ["W", 1.166, 5.793, 13.939], ["W", 2.066, 3.186, 14.737], ["W", 0.275, 0.797, 15.561], ["W", 0.241, 5.174, 16.432], ["W", 1.146, 2.73, 17.269], ["W", 2.077, 0.29, 18.11], ["W", 2.068, 4.688, 18.96], ["W", 0.238, 2.241, 19.805], ["W", 0.235, 6.644, 20.654], ["W", 1.152, 4.195, 21.502], ["W", 2.064, 1.754, 22.352], ["W", -0.674, 6.156, 23.191]], "upper_crystal": {"fills_the_heights_above_A": 23.617, "vectors_A": [[-2.7444, 0.0, 0.0], [0.9148, -6.8458, 0.0], [0.9148, -2.4449, 0.8469]], "atoms_A": [["W", 0.238, 2.247, 19.806]]}}, "run_times": ["r²SCAN relaxation between two leads, in our DFT code, 2 runs (39 to 40 atoms): 52 to 123 s each on 16 vCPUs (AMD EPYC, Intel Xeon 6975P-C).", "r²SCAN relaxation of a bicrystal and its third vector, in our DFT code, 2 runs (150 to 151 atoms): 165 to 292 s each on 32 vCPUs (AMD EPYC, Intel Xeon).", "r²SCAN relaxation between two leads, in our DFT code, 2 runs (79 to 196 atoms): 79 to 539 s each on 32 vCPUs (AMD EPYC, Intel Xeon).", "r²SCAN transmission in our DFT code (296 atoms): 601 s on one H100.", "PBEsol transmission in our DFT code (296 atoms): 636 s on one H100.", "LAK transmission in our DFT code (296 atoms): 919 s on one H100.", "PBEsol+SOC transmission in our DFT code, 2 runs (119 to 296 atoms): 810 to 3,150 s each on one H100.", "r²SCAN transmission in our DFT code, 2 runs (59 to 60 atoms): 1,861 to 2,335 s each on 16 vCPUs (Intel Xeon 6975P-C, Intel Xeon Platinum 8488C).", "PBEsol transmission in our DFT code, 2 runs (59 to 60 atoms): 2,314 to 2,513 s each on 16 vCPUs (AMD EPYC 9755, Intel Xeon Platinum 8488C).", "LAK transmission in our DFT code, 2 runs (59 to 60 atoms): 3,850 to 4,506 s each on 16 vCPUs (Intel Xeon, Intel Xeon Platinum 8375C).", "PBEsol+SOC transmission in our DFT code, 2 runs (59 to 60 atoms): 7,628 to 10,524 s each on 32 vCPUs (Intel Xeon).", "r²SCAN relaxation of a bicrystal and its third vector, in our DFT code, 4 runs (30 to 61 atoms): 43 to 347 s each on 16 vCPUs (AMD EPYC, Intel Xeon, Intel Xeon 6975P-C, Intel Xeon Platinum 8488C).", "r²SCAN transmission in our DFT code (119 atoms): 2,973 s on 32 vCPUs (Intel Xeon).", "PBEsol transmission in our DFT code (119 atoms): 4,254 s on 32 vCPUs (Intel Xeon).", "LAK transmission in our DFT code (119 atoms): 4,194 s on 32 vCPUs (Intel Xeon)."]}